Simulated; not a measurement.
{"formula": "C2H7AsO2", "space_group": "C2/c", "property": "effective masses", "method": {"name": "r²SCAN+rVV10 without spin–orbit coupling or phonons, as the bare bands' conductivity masses, averaged over each edge's carriers at 300 K", "program": "The DFT code and BoltzTraP2 26.3.1"}, "notes": ["A carrier's mass is the harmonic mean over directions.", "The distance to the next band is the least at one k-point, among the states within 0.1 eV of the edge.", "Coordinates of k are in the reciprocal axes of the conventional cell.", "The remaining notes are on the crystal's structure and ground state.", "In a crystal of molecules, the gap in r²SCAN+rVV10 was typically 35 to 45% narrower than by G₀W₀ in our tests."], "caution": "Some of these results are doubtful; see the notes after them.", "values": {"electron_mass_mₑ": 0.51, "electron_masses_by_direction_mₑ": {"at 11° from c": 0.48, "at 11° from the normal to the bc plane": 0.52, "along b": 0.55}, "electron_density_of_states_mass_mₑ": 0.5, "effective_density_of_conduction_states_at_300_K_per_cm3": 9e+18, "conduction_bottom_at": "Γ", "distance_to_the_next_conduction_band_eV": 1.15, "hole_mass_mₑ": 5.0, "hole_masses_by_direction_mₑ": {"at 11° from c": 2.1, "along b": 14, "at 11° from the normal to the bc plane": 22}, "hole_density_of_states_mass_mₑ": 8.9, "effective_density_of_valence_states_at_300_K_per_cm3": 6.7e+20, "valence_top_at": "near k = (0, 0.22, 0)", "distance_to_the_next_valence_band_eV": 0.0}, "structure": {"cell": {"a": 15.417, "b": 6.334, "c": 11.311, "beta": 126.17}, "sites": [["C", "8f", 0.0869, 0.1571, 0.4534], ["C", "8f", 0.1137, 0.2931, 0.7441], ["H", "8f", 0.0012, 0.1931, 0.3881], ["H", "8f", 0.0278, 0.3244, 0.6767], ["H", "8f", 0.1014, -0.0071, 0.4894], ["H", "8f", 0.1202, 0.1892, 0.3926], ["H", "8f", 0.1322, 0.131, 0.7839], ["H", "8f", 0.1572, 0.3159, 0.1398], ["H", "8f", 0.1571, 0.4043, 0.8348], ["As", "8f", 0.1609, 0.3319, 0.6231], ["O", "8f", 0.1246, 0.4148, 0.0509], ["O", "8f", 0.2058, 0.1948, 0.28]], "relaxed_in": "r²SCAN+rVV10", "starting_structure": "a measured one from the Crystallography Open Database"}, "ground_state": {"method": "r²SCAN+rVV10", "program": "dft", "energy_above_hull_meV_per_atom": 133, "magnetic_order": "none"}, "notes_on_the_results": {"on_the_method": {"known_error": "We have no test on crystals of molecules or on bands as narrow as its holes', whose masses depend strongly on the functional, and whose real carriers often hop as small polarons."}}, "run_times": {"this_property": ["r²SCAN+rVV10 single point with band energies, 6 runs (48 atoms, 24 k-points): from 6 s (bands at 1 k-point) to 31 s (bands at 320 k-points) on 16 vCPUs (AMD EPYC), summing to 2.0 min.", "BoltzTraP2, band interpolation and Boltzmann transport (48 atoms, 9 bands, 534 irreducible k-points): 6 s on 4 vCPUs (Intel Xeon).", "Together these used 33 vCPU-minutes."]}}